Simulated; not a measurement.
{"formula": "NaSb", "space_group": "P2_1/c", "property": "effective masses", "method": {"name": "r²SCAN+rVV10 without spin–orbit coupling or phonons, as the bare bands' conductivity masses, averaged over each edge's carriers at 300 K", "program": "Our DFT code and BoltzTraP2 26.3.1", "known_error": "In our tests against HSE06 with spin–orbit coupling, r²SCAN's mean masses were 8% off for the electrons of 12 semiconductors and 13% off for the holes of nine, which were mostly too light."}, "notes": ["A carrier's mass is the harmonic mean over directions.", "The distance to the next band is the least at one k-point, among the states within 0.1 eV of the edge.", "Coordinates of k are in the reciprocal axes of the conventional cell.", "The remaining notes are on the crystal's structure and ground state.", "Without spin–orbit coupling, a narrow gap in r²SCAN+rVV10 of a compound of Sb, Te, Hg or Tl can be too wide as well as too narrow."], "caution": "The crystal's structure or ground state is in some doubt; see the notes after the results.", "structure": {"cell": {"a": 6.731, "b": 6.299, "c": 12.37, "beta": 117.12}, "sites": [["Na", "4e", 0.23, 0.0999, 0.3263], ["Na", "4e", 0.233, 0.6625, 0.5404], ["Sb", "4e", 0.2911, 0.1617, 0.6036], ["Sb", "4e", 0.3049, 0.598, 0.2966]], "relaxed_in": "r²SCAN+rVV10", "starting_structure": "a measured one from the Crystallography Open Database"}, "values": {"electron_mass_mₑ": 0.38, "electron_masses_by_direction_mₑ": {"at 13° from the normal to the bc plane": 0.28, "along b": 0.43, "at 13° from c": 0.46}, "electron_density_of_states_mass_mₑ": 0.55, "effective_density_of_conduction_states_at_300_K_per_cm3": 1e+19, "conduction_bottom_at": "near k = (0.26, 0, −0.06)", "distance_to_the_next_conduction_band_eV": 0.41, "hole_mass_mₑ": 0.81, "hole_masses_by_direction_mₑ": {"at 13° from c": 0.56, "along b": 0.65, "at 13° from the normal to the bc plane": 2.6}, "hole_density_of_states_mass_mₑ": 1.8, "effective_density_of_valence_states_at_300_K_per_cm3": 5.8e+19, "valence_top_at": "near k = (0.45, 0.39, 0.03)", "distance_to_the_next_valence_band_eV": 0.0}, "ground_state": {"method": "r²SCAN+rVV10", "program": "our DFT code", "energy_above_hull_meV_per_atom": 0, "magnetic_order": "none"}, "notes_on_the_results": {"notes": ["The remaining notes are on the crystal's structure and ground state.", "Only estimates put some other structures of this formula higher, so one may still be lower. They rest partly on a stored DFT result in ABINIT's r²SCAN, shifted by a fit to the scale of our DFT code's r²SCAN+rVV10, and partly on a structure that a learned potential relaxed, and DFT didn't."]}, "run_times": {"this_property": ["Our DFT code, r²SCAN+rVV10 single point with band energies, 7 runs (16 atoms, 48 k-points): from 6 s (bands at 2 k-points) to 39 s (bands at 271 k-points) on 16 vCPUs (AMD EPYC), summing to 2.9 min.", "BoltzTraP2, band interpolation and Boltzmann transport (16 atoms, 7 bands, 769 irreducible k-points): 32 s on 4 vCPUs (AMD EPYC).", "Together these used 48 vCPU-minutes."]}}